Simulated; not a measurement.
{"formula": "LaSbTe", "space_group": "P4/nmm", "property": "band gap", "method": {"name": "HSE06, without phonons or spin–orbit coupling, but for the values that name the coupling", "program": "dft", "known_error": "In our tests HSE06 closed several narrow gaps, of up to 0.3 eV, and an optical one of 0.75 eV. A zero can also be false where the real crystal has a lower symmetry."}, "notes": ["The calculation keeps the crystal's symmetry, so it could miss a gap that needs orbitals or charges to order, or atoms to pair."], "structure": {"origin_choice": 2, "cell": {"a": 4.397, "c": 9.638}, "sites": [["La", "2c", 0.25, 0.25, 0.2774], ["Sb", "2a", 0.75, 0.25, 0], ["Te", "2c", 0.25, 0.25, 0.6273]], "relaxed_in": "r²SCAN+rVV10", "starting_structure": "a calculated one from the Materials Project"}, "values": {"band_gap_eV": 0.0, "band_gap_with_spin_orbit_eV": 0.0}, "ground_state": {"method": "r²SCAN+rVV10", "program": "dft", "energy_above_hull_meV_per_atom": 0, "band_gap_eV": 0.0, "band_gap_with_spin_orbit_eV": 0.0, "magnetic_order": "none"}, "notes_on_the_results": {"notes": ["The valence and conduction bands overlap, by at least 0.27 eV.", "When HSE06 is made self-consistent with spin–orbit coupling, any gap is still under 0.05 eV."]}, "run_times": {"this_property": ["HSE06 single point with band energies (6 atoms, 72 k-points, bands at 10 k-points): 2.0 min on 16 vCPUs (AMD EPYC).", "HSE06+SOC single point with band energies (6 atoms, 72 k-points, bands at 3 k-points): 10 min on 16 vCPUs (AMD EPYC).", "Together these used 3.3 vCPU-hours."]}}